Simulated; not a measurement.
{"formula": "Mg(NO3)3", "space_group": "Cc", "property": "Bader charges", "method": {"name": "r²SCAN, with Bader's analysis of the density", "program": "our DFT code", "known_error": "In our tests on over 100 crystals, our DFT code's and VASP's mean charges of an element differed by 0.01 e in the median, and by about 0.3 e at most, in perchlorates, where our DFT code's match a calculation with all the electrons."}, "notes": ["Sites are numbered by element in the order of the structure's list, and are given only where an element's atoms differ by 0.05 e or more.", "A Bader charge is not an oxidation state: in a salt it's usually smaller, and in an alloy it also counts how the atoms share the space.", "Our own script averages the atoms' charges, and gives any maximum of the density on a bond between two like atoms of a non-metal or metalloid to those atoms.", "Electrons between the atoms, as in an electride, count as an atom's unless the density has a maximum there.", "The remaining notes are on the crystal's structure and ground state.", "r²SCAN can give a metal moments that are too large, or that the real one lacks, and can choose the wrong order."], "caution": "The crystal's structure or ground state is in some doubt; see the notes after the results.", "values": {"mean_charges_e": {"Mg": 1.79, "N": 0.95, "O": -0.52}, "charges_of_unlike_sites_e": {"O1": -0.59, "O2": -0.56, "O3": -0.39, "O4": -0.57, "O5": -0.32, "O6": -0.57, "O7": -0.43, "O8": -0.62, "O9": -0.59}, "mean_basin_volumes_Å3": {"Mg": 4.8, "N": 5.5, "O": 15.4}}, "structure": {"cell": {"a": 13.819, "b": 6.774, "c": 8.842, "beta": 122.26}, "sites": [["Mg", "4a", 0, 0.2199, 0], ["N", "4a", 0.0671, 0.1684, 0.7185], ["N", "4a", 0.2491, 0.3878, 0.2039], ["N", "4a", 0.432, 0.0399, 0.7252], ["O", "4a", 0.0256, 0.1051, 0.8052], ["O", "4a", 0.0565, 0.0692, 0.5924], ["O", "4a", 0.1179, 0.3276, 0.7572], ["O", "4a", 0.1736, 0.2707, 0.1828], ["O", "4a", 0.2382, 0.5094, 0.582], ["O", "4a", 0.3382, 0.4017, 0.3563], ["O", "4a", 0.3603, 0.0629, 0.1023], ["O", "4a", 0.4681, 0.0029, 0.3857], ["O", "4a", 0.4718, 0.1928, 0.6979]], "relaxed_in": "r²SCAN", "starting_structure": "a calculated one from the Alexandria database"}, "ground_state": {"method": "r²SCAN", "program": "our DFT code", "energy_above_hull_meV_per_atom": 94, "magnetic_order": "ferromagnetic", "kind_of_order_is_decided_in_this_method": false}, "notes_on_the_results": {"notes": ["The basins leave out 9% of the cell, where the density is under 0.001 electrons per bohr³.", "The remaining notes are on the crystal's structure and ground state.", "The magnetic order is undecided, since a rougher run with opposed spins, which are slight within the atomic spheres, ended near or below parallel spins and wasn't followed up.", "The ground state's Fermi level lies about 0.1 eV below a gap of about 3.6 eV, with 2 holes between them for every 26 atoms. The crystal's carriers and moments are those of holes in its anions' p bands. A functional without exact exchange spreads such holes too far, and so can a hybrid on the same symmetric structure. A real crystal would probably trap them, on single anions or in bonds between two, and not be a magnetic metal."]}, "run_times": {"this_property": ["Our DFT code, r²SCAN single point with Bader charges (26 atoms, 288 k-points, spin-polarised): 2.0 min on 16 vCPUs (AMD EPYC)."]}}